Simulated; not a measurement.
{"formula": "AgCrIrO6", "space_group": "P-31c", "property": "altermagnetism and spin splitting", "method": {"name": "r²SCAN", "program": "dft", "known_error": "Its classing of a given order agreed with a second analysis for all 137 antiferromagnets in our tests, so it is as sure as the calculated order and structure."}, "notes": ["The values leave out spin–orbit coupling.", "The remaining notes are on the crystal's structure and ground state.", "Without a U, r²SCAN can turn an insulating oxide or halide with moments into a metal.", "The magnetic orders were compared without spin–orbit coupling, which is strong on Ir, and can change which is lowest.", "r²SCAN can give a metal moments that are too large, or that the real one lacks, and can choose the wrong order."], "caution": "The crystal's structure or ground state is in some doubt; see the notes after the results.", "structure": {"cell": {"a": 5.069, "c": 9.203}, "sites": [["Ag", "2b", 0, 0, 0], ["Cr", "2c", "1/3", "2/3", 0.25], ["Ir", "2d", "2/3", "1/3", 0.25], ["O", "12i", -0.0052, 0.3726, 0.6375]], "relaxed_in": "r²SCAN", "starting_structure": "a calculated one from the Alexandria database"}, "values": {"is_altermagnet": false, "largest_spin_moment_within_a_sphere_μB": 1.55}, "ground_state": {"method": "r²SCAN", "program": "dft", "energy_above_hull_meV_per_atom": 131, "magnetic_order": "antiferromagnetic"}, "notes_on_the_results": {"notes": ["In the calculated order, spins are opposed in 2/3 of the Cr–Ir pairs at 2.93 Å. The real crystal's pattern can be another.", "It isn't an altermagnet, since a translation takes one spin's atoms to the other's, which makes the two spins' bands the same at every k-point. None of the orders that were searched is one.", "The remaining notes are on the crystal's structure and ground state.", "In its magnetic order, a distortion strains the crystal by up to 1.8% and shifts atoms by up to 0.06 Å, which is averaged out in the structure that is given."]}}